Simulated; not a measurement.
{"formula": "Rb3NdTb2S6", "space_group": "C2/m", "property": "effective masses", "method": {"name": "r²SCAN+rVV10 without spin–orbit coupling or phonons, as the bare bands' conductivity masses, averaged over each edge's carriers at 300 K", "program": "Our DFT code and BoltzTraP2 26.3.1", "known_error": "We have no test with 4f electrons in the core, and in our tests against HSE06 with spin–orbit coupling, r²SCAN's mean masses were 8% off for the electrons of 12 semiconductors and 13% off for the holes of nine, which were mostly too light."}, "notes": ["A carrier's mass is the harmonic mean over directions.", "The distance to the next band is the least at one k-point, among the states within 0.1 eV of the edge.", "Real 4f levels, which are left out, can lie within the gap, and then take the place of a band edge.", "Coordinates of k are in the reciprocal axes of the conventional cell.", "The remaining notes are on the crystal's structure and ground state.", "Nd and Tb are calculated as trivalent, with their 4f electrons held in the core, so those moments and levels are left out. Their PAW files are pslibrary's, regenerated with an added f projector that was set by agreement with VASP.", "The gap in r²SCAN+rVV10 is usually too narrow, but the 4f levels that are left out, above all Pr's and Tb's, can really lie inside a wide gap, and make the real one narrower still."], "values": {"electron_mass_mₑ": 0.55, "electron_masses_by_direction_mₑ": {"along b": 0.5, "along a": 0.5, "normal to the ab plane": 0.69}, "electron_density_of_states_mass_mₑ": 1.3, "effective_density_of_conduction_states_at_300_K_per_cm3": 3.9e+19, "conduction_bottom_at": "zone-boundary point k = (0, 1, 0)", "distance_to_the_next_conduction_band_eV": 0.39, "hole_mass_mₑ": 0.89, "hole_masses_by_direction_mₑ": {"along b": 0.64, "along a": 0.64, "normal to the ab plane": 4.1}, "hole_density_of_states_mass_mₑ": 1.8, "effective_density_of_valence_states_at_300_K_per_cm3": 5.9e+19, "valence_top_at": "Γ", "distance_to_the_next_valence_band_eV": 0.0}, "structure": {"cell": {"a": 7.108, "b": 12.312, "c": 7.98, "beta": 107.28}, "sites": [["Rb", "2a", 0, 0, 0], ["Rb", "4g", 0, 0.3347, 0], ["Nd", "2d", 0, 0.5, 0.5], ["Tb", "4h", 0, 0.1668, 0.5], ["S", "4i", 0.2244, 0, 0.6961], ["S", "8j", 0.236, 0.3295, 0.6965]], "relaxed_in": "r²SCAN+rVV10", "starting_structure": "a calculated one from the Alexandria database"}, "ground_state": {"method": "r²SCAN+rVV10", "program": "our DFT code", "energy_above_hull_meV_per_atom": 3, "magnetic_order_without_4f_moments": "none"}, "notes_on_the_results": {"notes": ["Two bands meet at the valence top, to within 5 meV."]}, "run_times": {"this_property": ["Our DFT code, r²SCAN+rVV10 single point with band energies, 6 runs (12 atoms, 30 k-points): from 9 s (bands at 53 k-points) to 22 s (bands at 320 k-points) on 16 vCPUs (Intel Xeon), summing to 97 s.", "BoltzTraP2, band interpolation and Boltzmann transport (12 atoms, 6 bands, 791 irreducible k-points): 40 s on 4 vCPUs (AMD EPYC).", "Together these used 29 vCPU-minutes."]}}